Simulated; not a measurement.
{"material": "amorphous SiO₂/largely crystalline HfO₂ with an oxide layer of 75% Sr and 25% Ti", "family": "dipole layers between amorphous silica and largely crystalline hafnia", "design": {"dopant": "Ti", "codopant": "Sr", "share": 75}, "added_cations_1e14_per_cm2": {"Sr": 5.44, "Ti": 1.81}, "method": "Learned potentials made this structure. NEP89 quenched the two films, and PET-MAD relaxed them, and then, with every mass set to 25 u, melted the middle of the stack at 5000 K, held it at 3200 K for 4.5 ps, cooled it to 1400 K in 9 ps and then to 100 K, and relaxed it. r²SCAN at 500 eV (PAW, Γ point, dipole correction) then relaxed it for up to 12 steps, towards 0.12 eV/Å. Atoms tagged 0 stayed where the potentials put them, and those tagged 2 moved as one body. The undoped stacks' and crystalline oxides' values were calculated beforehand in the DFT code, with the same PAW files. A threshold shift is the vacuum step of a blank, which is the same stack with a layer of HfO₂, less this stack's.", "check_against_measurements": "This method missed its check: for six elements, differences between mean shifts were 0.32 V off, where 0.25 was allowed and predicting no change gives 0.44. That supports a large change's direction, and not its size. The other quantities are unchecked. Measured with Sr alone, in other stacks: the most negative of five caps of unknown dose (Kirsch et al., Applied Physics Letters, 2008), whose shifts were 0.25 to 0.6 V in size (Sivasubramani et al., VLSI Symposium 2007). Measured with Ti alone, in other stacks: about +0.25 V for 1 nm of its oxide (Maeng et al., Applied Physics Letters 96, 082905, 2010).", "limits": "There is no silicon channel, gate metal or fixed charge, and the layer was put at the interface by hand. The potentials have no explicit long-range electrostatics. PET-MAD's energies favour large dipoles more than r²SCAN's do, so it probably exaggerates differences between layers. The slab's free faces can set its gap. The melt's height is fixed by an assumed volume for each oxide, which the added thickness mostly repeats.", "note": "This is one small glass. Its step scatters from glass to glass by 0.6 to 1.2 V, depending on the layer, so only the mean of many is a prediction. A state's shares are as the DFT code divides it among the atoms, and another division would give other shares.", "zero_of_the_shifts": "The blank only adds HfO₂ to HfO₂, which should shift nothing, yet its vacuum step lies 0.26 ± 0.05 V from that of the stack with no layer, for an unknown cause. So the zero of these shifts is unsure by about that much, and those from the blank were mostly more negative than the measured ones.", "threshold_shift_of_all_cells_V": {"mean": -0.927, "standard_error": 0.08, "cells": 128, "mean_from_the_stack_with_no_layer": -0.662}, "r2SCAN": {"vacuum_step_hafnia_less_silica_eV": -1.831, "slab_gap_eV": 2.585, "highest_filled_state_shares": {"O": 0.95, "Si": 0.04, "Hf": 0.0, "Sr": 0.01, "Ti": 0.0}, "lowest_empty_state_shares": {"O": 0.22, "Si": 0.0, "Hf": 0.06, "Sr": 0.01, "Ti": 0.72}, "threshold_shift_V": 0.805, "largest_force_left_eV_per_angstrom": 0.105, "dopants": {"Sr": {"effective_coordination_number": 5.0, "oxygen_bond_angstrom": 2.524, "share_of_its_oxygens_on_Si": 0.69, "share_of_its_oxygens_on_Hf": 0.38}, "Ti": {"effective_coordination_number": 4.27, "oxygen_bond_angstrom": 1.871, "share_of_its_oxygens_on_Si": 0.11, "share_of_its_oxygens_on_Hf": 0.78}}, "Si_O_Si_bridges": 42, "oxygens_on_one_Si": 12, "O_O_bonds": 0}, "structure_from_the_learned_potentials": {"cell_angstrom": [10.5, 10.5, 29.0], "elements": "O Si O Si O O O O O O Si O Si O O O O Si O Si O O O Si O O Si O O O O Si Si Si O O Si O Si O O O O O O O Si Si Si O Si O Si Si O Si O O O O Si O Si Si O O O O O O Si O O Hf O O O O O O O Hf O O Hf O O Hf Hf Hf Hf O O O O O Hf O O O O O Hf O Hf Hf Hf O Hf O Hf Hf O O O Hf O Hf Hf O O O O Hf O O O O O O Hf O O Hf O O Hf O O Hf Hf O O O O Sr O Sr O O O Sr Ti Sr O Sr Sr O O O O Ti", "tags": "100011000101101101011011100110011111000111001110001001111000010000000100112112122211122211122211212112212121122112112112212212222112221121122211111111111111111111", "positions_angstrom": [[1.177, 2.705, 10.497], [8.499, 0.38, 6.415], [6.005, 5.307, 8.008], [9.253, 5.872, 6.95], [6.984, 9.461, 11.861], [6.938, 3.724, 9.874], [2.183, 1.842, 8.196], [8.112, 10.235, 7.859], [0.698, 2.908, 6.276], [6.915, 8.72, 9.023], [9.8, 2.844, 7.123], [7.591, 7.088, 10.761], [0.951, 1.696, 9.282], [5.594, 0.103, 7.389], [2.432, 4.257, 11.896], [6.643, 1.522, 12.401], [1.512, 9.627, 7.865], [4.284, 7.892, 13.565], [10.091, 1.973, 8.459], [6.4, 7.994, 11.497], [4.278, 3.937, 9.692], [7.318, 10.379, 5.403], [6.443, 0.693, 9.921], [3.784, 4.73, 11.02], [3.169, 7.958, 12.344], [7.854, 5.862, 6.118], [1.434, 7.113, 6.101], [0.213, 9.56, 12.272], [2.693, 8.587, 9.838], [1.994, 0.681, 5.836], [9.397, 4.352, 7.489], [8.282, 7.851, 9.37], [10.055, 10.002, 10.892], [0.888, 3.625, 11.818], [9.573, 1.367, 14.814], [4.424, 9.37, 14.124], [5.011, 2.874, 6.2], [5.503, 6.865, 5.9], [4.252, 7.87, 5.908], [3.913, 6.818, 14.713], [9.47, 8.785, 9.969], [0.779, 0.288, 10.098], [9.069, 6.907, 8.214], [4.816, 9.271, 5.192], [5.071, 8.035, 10.591], [3.217, 6.127, 10.359], [5.903, 1.908, 13.827], [2.5, 8.381, 8.256], [2.096, 2.129, 6.592], [8.59, 2.023, 6.393], [3.54, 7.606, 10.798], [5.71, 4.23, 5.619], [5.738, 3.947, 8.884], [0.625, 1.905, 14.6], [4.301, 1.887, 13.769], [7.24, 0.48, 11.341], [10.087, 4.476, 11.834], [1.685, 7.072, 7.721], [0.053, 6.23, 5.982], [9.991, 10.393, 6.109], [1.025, 9.971, 6.335], [4.895, 4.905, 12.14], [6.66, 10.376, 8.571], [6.28, 5.552, 6.407], [3.852, 8.416, 7.375], [5.303, 1.534, 5.318], [3.381, 3.003, 6.166], [5.571, 2.79, 7.745], [1.128, 8.597, 5.506], [0.939, 2.583, 13.137], [5.718, 0.02, 5.766], [2.946, 6.941, 5.415], [8.161, 2.611, 19.812], [8.284, 9.329, 18.263], [6.532, 9.206, 21.988], [10.153, 5.337, 17.947], [1.763, 7.31, 18.548], [6.53, 3.96, 21.989], [3.203, 5.16, 18.074], [8.283, 3.633, 23.8], [8.282, 8.885, 23.801], [4.78, 5.074, 22.283], [1.757, 5.416, 15.968], [1.228, 0.521, 20.055], [9.899, 1.355, 19.659], [10.031, 9.208, 21.984], [1.289, 1.191, 23.748], [8.281, 10.322, 22.275], [1.414, 4.049, 17.395], [3.122, 1.199, 19.603], [8.109, 1.226, 16.142], [10.034, 1.233, 21.794], [4.783, 1.191, 23.747], [3.028, 3.961, 21.99], [4.778, 2.464, 19.907], [6.578, 3.387, 14.15], [4.782, 10.321, 22.276], [4.806, 10.46, 20.199], [1.279, 3.631, 23.808], [1.666, 8.528, 15.753], [10.496, 2.984, 18.666], [6.531, 6.484, 21.798], [3.031, 7.737, 23.379], [8.419, 5.56, 20.008], [3.03, 2.484, 23.375], [4.785, 3.742, 18.287], [10.032, 2.487, 23.376], [6.22, 2.257, 17.822], [2.649, 7.134, 16.474], [1.277, 8.884, 23.802], [1.281, 5.072, 22.282], [10.376, 6.563, 19.503], [6.65, 4.884, 18.199], [3.034, 1.238, 21.787], [7.204, 5.846, 15.403], [3.088, 6.362, 19.683], [4.777, 3.631, 23.803], [8.609, 4.022, 18.442], [6.482, 6.371, 19.615], [10.034, 3.956, 21.989], [8.274, 1.194, 23.745], [1.367, 5.334, 20.22], [1.287, 6.444, 23.751], [1.28, 10.324, 22.274], [7.03, 7.726, 18.307], [3.036, 6.487, 21.795], [3.03, 9.212, 21.993], [10.031, 6.483, 21.798], [8.283, 6.443, 23.753], [4.923, 4.106, 16.252], [6.46, 1.31, 19.585], [6.529, 1.234, 21.789], [4.782, 8.881, 23.801], [6.532, 7.735, 23.38], [8.278, 3.294, 16.559], [8.233, 10.486, 20.113], [10.032, 7.74, 23.377], [4.835, 5.148, 20.077], [4.715, 7.685, 19.733], [6.529, 2.486, 23.373], [8.283, 5.073, 22.28], [4.781, 6.441, 23.757], [3.387, 10.31, 18.198], [2.869, 2.642, 18.146], [4.393, 8.199, 17.082], [6.376, 8.037, 15.652], [6.339, 10.208, 18.19], [3.543, 0.295, 15.799], [9.748, 8.332, 19.048], [1.1, 2.842, 15.833], [5.826, 7.466, 12.959], [7.588, 4.543, 11.885], [4.81, 9.179, 18.58], [2.481, 0.263, 12.363], [8.296, 9.548, 16.211], [3.53, 4.346, 14.187], [10.317, 9.275, 14.622], [6.455, 0.943, 15.043], [1.519, 0.565, 14.552], [8.834, 0.602, 11.114], [9.129, 0.751, 17.871], [6.71, 4.275, 15.818]]}, "structure_after_r2SCAN": {"cell_angstrom": [10.5, 10.5, 29.0], "elements": "O Si O Si O O O O O O Si O Si O O O O Si O Si O O O Si O O Si O O O O Si Si Si O O Si O Si O O O O O O O Si Si Si O Si O Si Si O Si O O O O Si O Si Si O O O O O O Si O O Hf O O O O O O O Hf O O Hf O O Hf Hf Hf Hf O O O O O Hf O O O O O Hf O Hf Hf Hf O Hf O Hf Hf O O O Hf O Hf Hf O O O O Hf O O O O O O Hf O O Hf O O Hf O O Hf Hf O O O O Sr O Sr O O O Sr Ti Sr O Sr Sr O O O O Ti", "tags": "100011000101101101011011100110011111000111001110001001111000010000000100112112122211122211122211212112212121122112112112212212222112221121122211111111111111111111", "positions_angstrom": [[1.216, 2.833, 10.431], [8.499, 0.38, 6.415], [6.005, 5.307, 8.008], [9.253, 5.872, 6.95], [7.132, 9.467, 11.812], [6.948, 3.728, 9.861], [2.183, 1.842, 8.196], [8.112, 10.235, 7.859], [0.698, 2.908, 6.276], [6.959, 8.739, 9.059], [9.8, 2.844, 7.123], [7.691, 7.086, 10.694], [0.965, 1.764, 9.282], [5.594, 0.103, 7.389], [2.573, 4.306, 11.904], [6.847, 1.536, 12.364], [1.512, 9.627, 7.865], [4.52, 7.875, 13.484], [10.091, 1.973, 8.459], [6.516, 8.03, 11.38], [4.29, 3.888, 9.689], [7.318, 10.379, 5.403], [6.472, 0.7, 9.922], [3.902, 4.739, 11.01], [3.303, 7.91, 12.349], [7.854, 5.862, 6.118], [1.434, 7.113, 6.101], [0.339, 9.535, 12.187], [2.712, 8.571, 9.847], [1.994, 0.681, 5.836], [9.397, 4.352, 7.489], [8.352, 7.879, 9.342], [10.154, 10.008, 10.834], [1.042, 3.659, 11.834], [10.025, 1.386, 14.864], [4.73, 9.358, 14.0], [5.011, 2.874, 6.2], [5.503, 6.865, 5.9], [4.252, 7.87, 5.908], [4.271, 6.79, 14.637], [9.564, 8.803, 9.905], [0.872, 0.351, 10.092], [9.069, 6.907, 8.214], [4.816, 9.271, 5.192], [5.125, 8.168, 10.567], [3.391, 6.139, 10.308], [6.345, 1.894, 13.887], [2.5, 8.381, 8.256], [2.096, 2.129, 6.592], [8.59, 2.023, 6.393], [3.633, 7.618, 10.778], [5.71, 4.23, 5.619], [5.738, 3.947, 8.884], [1.049, 1.849, 14.521], [4.756, 1.97, 13.986], [7.365, 0.488, 11.286], [10.237, 4.497, 11.962], [1.685, 7.072, 7.721], [0.053, 6.23, 5.982], [9.991, 10.393, 6.109], [1.025, 9.971, 6.335], [5.061, 4.898, 12.079], [6.66, 10.376, 8.571], [6.28, 5.552, 6.407], [3.852, 8.416, 7.375], [5.303, 1.534, 5.318], [3.381, 3.003, 6.166], [5.571, 2.79, 7.745], [1.128, 8.597, 5.506], [1.206, 2.525, 13.042], [5.718, 0.02, 5.766], [2.946, 6.941, 5.415], [8.911, 2.525, 19.738], [8.945, 9.247, 18.068], [7.278, 9.115, 21.838], [10.815, 5.214, 17.861], [2.421, 7.247, 18.497], [7.275, 3.868, 21.839], [3.888, 5.074, 17.96], [9.028, 3.542, 23.65], [9.027, 8.794, 23.651], [5.525, 4.982, 22.133], [2.311, 5.374, 15.957], [1.963, 0.427, 19.894], [10.612, 1.25, 19.505], [10.776, 9.116, 21.834], [2.034, 1.1, 23.598], [9.026, 10.231, 22.125], [2.068, 3.936, 17.296], [3.866, 1.084, 19.439], [8.527, 1.271, 16.176], [10.779, 1.142, 21.644], [5.528, 1.1, 23.597], [3.774, 3.869, 21.84], [5.531, 2.358, 19.693], [7.154, 3.319, 14.125], [5.528, 10.23, 22.126], [5.57, 10.355, 20.053], [2.025, 3.54, 23.658], [2.173, 8.549, 15.779], [11.168, 2.862, 18.489], [7.277, 6.392, 21.648], [3.776, 7.646, 23.229], [9.097, 5.473, 19.874], [3.776, 2.393, 23.225], [5.471, 3.704, 18.136], [10.777, 2.396, 23.226], [7.154, 2.265, 17.689], [3.184, 7.133, 16.419], [2.022, 8.793, 23.652], [2.026, 4.981, 22.132], [11.064, 6.457, 19.384], [7.329, 4.902, 18.009], [3.779, 1.146, 21.637], [7.664, 5.957, 15.159], [3.792, 6.279, 19.551], [5.522, 3.54, 23.653], [9.252, 3.92, 18.302], [7.17, 6.315, 19.483], [10.78, 3.865, 21.839], [9.019, 1.103, 23.595], [2.087, 5.214, 20.078], [2.033, 6.353, 23.601], [2.025, 10.232, 22.124], [7.549, 7.786, 18.251], [3.781, 6.396, 21.645], [3.775, 9.12, 21.843], [10.776, 6.392, 21.648], [9.028, 6.352, 23.603], [5.581, 4.052, 16.151], [7.219, 1.227, 19.46], [7.275, 1.143, 21.639], [5.528, 8.79, 23.651], [7.277, 7.644, 23.23], [8.963, 3.403, 16.362], [8.959, 10.374, 19.973], [10.777, 7.648, 23.227], [5.555, 5.058, 19.935], [5.388, 7.603, 19.62], [7.274, 2.395, 23.223], [9.028, 4.982, 22.13], [5.527, 6.349, 23.607], [4.161, 10.23, 18.047], [3.579, 2.544, 18.002], [5.022, 8.087, 16.96], [6.853, 8.232, 15.276], [7.044, 10.24, 17.985], [3.846, 0.294, 15.682], [10.37, 8.166, 18.822], [1.778, 2.73, 15.693], [6.01, 7.423, 12.82], [7.748, 4.537, 11.843], [5.59, 9.058, 18.409], [2.593, 0.152, 12.108], [8.848, 9.488, 16.068], [3.916, 4.303, 14.176], [10.778, 9.172, 14.559], [6.961, 0.828, 14.978], [1.888, 0.479, 14.337], [8.949, 0.616, 11.02], [9.76, 0.684, 17.737], [7.354, 4.371, 15.698]]}, "run_times": ["melt and quench of 2 cells with the learned potential PET-MAD, 64 runs (162 atoms): 2,042 to 5,028 s each on 4 vCPUs (AMD EPYC, Intel Xeon).", "r²SCAN relaxation, 128 runs (162 atoms): 118 to 1,230 s each on 16 vCPUs (AMD EPYC, Intel Xeon).", "HSE06 single point, 4 runs (162 atoms): 370 to 527 s each on 16 vCPUs (AMD EPYC)."]}